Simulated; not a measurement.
{"formula": "Cu3VTe3S", "space_group": "R3m", "property": "surface energy and band edges", "of": {"face": "(1 0 -1 1)", "terminations": ["half a plane of Cu, with Te at 1.29 Å beneath it as cut", "half a plane of Cu, with 2 Te at 1.49 Å beneath it as cut"]}, "method": {"name": "r²SCAN on a slab, with HSE06 for the band edges that are marked so", "program": "dft", "known_error": "In our tests on ten faces, ionisation energies were on average 0.4 eV off in HSE06 and 0.8 in r²SCAN, and up to 1.1 and 1.7 too low (MgO), and seven faces' affinities 0.3 and 0.4 eV off on average, and up to 0.9 and 1.2; the surface energy is untested."}, "notes": ["The band edges are the crystal's own, and leave out the face's states in the gap, which either side may hold.", "The cut leaves half of one plane on each side, and a face that ends in a whole plane can have very different values.", "The slab's two sides differ, so its energy and stress are their means, and any pair of numbers is in the order of the terminations.", "The slab is bare and stoichiometric. A learned potential (PET-OMat) chose its cut and starting positions, from which r²SCAN relaxed it, with its middle held. A reconstruction may have been missed.", "The values leave out spin–orbit coupling.", "The remaining notes are on the crystal's structure and ground state.", "r²SCAN puts Cu's and Ag's filled d levels too high, so such a compound's gap is typically 0.6 to 1.1 eV too narrow, and can close."], "caution": "Some of these results are doubtful; see the notes after them.", "structure": {"cell": {"a": 8.055, "c": 10.308}, "sites": [["Cu", "9b", 0.1599, 0.8401, 0], ["V", "3a", 0, 0, 0.1677], ["Te", "9b", 0.1727, 0.8273, 0.2496], ["S", "3a", 0, 0, 0.9538]], "relaxed_in": "r²SCAN", "starting_structure": "a calculated one, made by putting other elements into a structure from the Materials Project or the Crystallography Open Database and relaxing it with the learned potential PET-OMat", "slab": {"atoms": 64, "thickness_A": 23.1, "surface_cell": {"a": 8.05, "b": 8.3, "gamma": 90.0}}}, "values": {"mean_surface_energy_J_per_m2": 0.45, "ionisation_energy_eV": [4.28, 4.15], "electron_affinity_eV": [3.68, 3.55], "ionisation_energy_hse06_eV": [4.52, 4.37], "electron_affinity_hse06_eV": [3.47, 3.32], "empty_surface_states_below_conduction_bottom_eV": 0.23, "mean_tensile_surface_stress_averaged_over_directions_N_per_m": 0.2, "outer_atoms_move_out_from_slab_middle_A": [{"Cu": -0.34}, {"Cu": -0.4}]}, "ground_state": {"method": "r²SCAN", "program": "dft", "energy_above_hull_meV_per_atom": 3, "magnetic_order": "none"}, "notes_on_the_results": {"notes": ["The cut breaks 4.5 Cu–Te (2.56 to 2.58 Å) and 1.5 Cu–S (2.28 Å) bonds per nm², besides 3.0 Cu–V (2.82 to 2.96 Å) contacts, for the two new faces together.", "Another cut of this face, which the learned potential puts about as low or lower, wasn't calculated to the end or failed a check."]}, "run_times": {"this_property": ["The learned potential PET-OMat, first guess at the structure, which DFT may not use (8 atoms): 10 s on 4 vCPUs (AMD EPYC).", "The learned potential PET-OMat, screening and relaxations of candidate slabs, 3 runs (at most 128 atoms): from 63 s (1 face) to 4.0 min (12 faces) on 16 vCPUs, summing to 6.3 min.", "r²SCAN single point, 16 runs: from 19 s (16 atoms, 96 k-points) to 3.5 min (48 atoms, 49 k-points, cell with vacuum) on 16 vCPUs (Intel Xeon), summing to 23 min.", "r²SCAN single point, 7 runs: from 25 s (8 atoms, 150 k-points) to 5.6 min (8 atoms, 980 k-points) on 4 vCPUs (Intel Xeon), summing to 11 min.", "r²SCAN relaxation in a fixed cell, 9 runs (cell with vacuum): from 16 s (24 atoms, 12 k-points, 4 steps) to 2.5 min (64 atoms, 9 k-points, 4 steps) on 16 vCPUs, summing to 11 min.", "r²SCAN single point with band energies, 4 runs (cell with vacuum): from 2.9 min (40 atoms, 20 k-points, bands at 29 k-points) to 4.0 min (64 atoms, 16 k-points, bands at 16 k-points) on 16 vCPUs (Intel Xeon), summing to 14 min.", "r²SCAN single point with band energies (8 atoms, 108 k-points, bands at 1 k-point): 13 s on 4 vCPUs (Intel Xeon).", "HSE06 single point with band energies (8 atoms, 108 k-points, bands at 5 k-points): 52 s on 16 vCPUs (AMD EPYC).", "HSE06 single point (8 atoms, 108 k-points): 41 s on 16 vCPUs (AMD EPYC).", "HSE06 single point, 4 runs (cell with vacuum): from 1.7 min (24 atoms, 6 k-points) to 4.7 min (32 atoms, 9 k-points) on 16 vCPUs (Intel Xeon), summing to 12 min.", "Together these used 19 vCPU-hours.", "These runs were for 5 cuts of its faces together."]}}